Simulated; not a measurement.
{"formula": "CuAl7", "space_group": "Fm-3m", "property": "plasma frequency and Fermi velocity", "method": {"name": "r²SCAN", "program": "The DFT code and BoltzTraP2 26.3.1", "known_error": "In our tests on 28 metals, its plasma frequencies missed the measured ones by 13% in the median and were mostly too high, most of all in the magnets Fe and FeSn, at 1.7 and 2.6 times the measured."}, "notes": ["BoltzTraP2 interpolated the bands from 969 irreducible k-points. The sums over the Fermi surface are at 300 K, without spin–orbit coupling. The plasma frequency is Drude's, unscreened. All electrons are taken to have one mean free path λ, which isn't calculated. Correlations that make electrons heavier are left out."], "values": {"plasma_frequency_eV": 8.03, "rms_fermi_velocity_1e5_m_per_s": 10.7, "resistivity_times_mean_free_path_1e-16_ohm_m2": 8.59}, "structure": {"cell": {"a": 7.876}, "sites": [["Cu", "4a", 0, 0, 0], ["Al", "4b", 0.5, 0.5, 0.5], ["Al", "24d", 0, 0.25, 0.25]], "relaxed_in": "r²SCAN", "starting_structure": "a calculated one from the Alexandria database"}, "ground_state": {"method": "r²SCAN", "program": "dft", "energy_above_hull_meV_per_atom": 67, "magnetic_order": "none"}, "notes_on_the_results": {"notes": ["On their own k-mesh, these sums have 0.33 states per eV and atom at the Fermi level."]}, "run_times": {"this_property": ["r²SCAN single point with band energies, 3 runs (8 atoms, 7×7×7 k-mesh): from 7 s (bands at 35 k-points) to 9 s (bands at 165 k-points) on 4 vCPUs (AMD EPYC), summing to 24 s.", "r²SCAN single point with band energies, 6 runs (8 atoms, 7×7×7 k-mesh): from 5 s (bands at 320 k-points) to 10 s (bands at 969 k-points) on 16 vCPUs (AMD EPYC), summing to 43 s.", "BoltzTraP2, band interpolation and Boltzmann transport, 5 runs (8 atoms): from 15 s (7 bands, 364 irreducible k-points) to 31 s (7 bands, 969 irreducible k-points) on 4 vCPUs (AMD EPYC), summing to 1.9 min.", "Together these used 21 vCPU-minutes."]}}